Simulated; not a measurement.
{"formula": "Li2SrThF8", "space_group": "I-4", "property": "effective masses", "method": {"name": "r²SCAN without spin–orbit coupling or phonons, as the bare bands' conductivity masses, averaged over each edge's carriers at 300 K", "program": "The DFT code and BoltzTraP2 26.3.1"}, "notes": ["A carrier's mass is the harmonic mean over directions.", "The distance to the next band is the least at one k-point, among the states within 0.1 eV of the edge.", "Values are capped at 50 mₑ. A heavier mass is only rough, and the interpolation's noise can make it far too light.", "In reality an actinide's 5f bands are much changed by spin–orbit coupling and by correlation, which are left out, so the figures for any edge that is made of them are only a rough guide.", "Coordinates of k are in the reciprocal axes of the conventional cell.", "The remaining notes are on the crystal's structure and ground state.", "The gap of a halide in r²SCAN is typically 25 to 35% too narrow, by our tests.", "With spin–orbit coupling a gap in r²SCAN is usually too narrow, so it needn't be nearer the real one than the gap without."], "caution": "Some of these results are doubtful; see the notes after them.", "values": {"electron_mass_mₑ": "over 50", "electron_masses_by_direction_mₑ": {"in the ab plane": "over 50", "along c": "over 50"}, "electron_density_of_states_mass_mₑ": "over 50", "conduction_bottom_at": "zone-boundary point k = (0.5, 0.5, 0.5)", "distance_to_the_next_conduction_band_eV": 0.05, "hole_mass_mₑ": 15, "hole_masses_by_direction_mₑ": {"in the ab plane": 14, "along c": 20}, "hole_density_of_states_mass_mₑ": 28, "effective_density_of_valence_states_at_300_K_per_cm3": 3.7e+21, "valence_top_at": "near k = (0.2, 0.05, 0)", "distance_to_the_next_valence_band_eV": 0.0}, "structure": {"cell": {"a": 5.301, "c": 11.547}, "sites": [["Li", "2a", 0, 0, 0], ["Li", "2c", 0, 0.5, 0.25], ["Sr", "2b", 0, 0, 0.5], ["Th", "2d", 0, 0.5, 0.75], ["F", "8g", 0.1416, 0.2707, 0.9132], ["F", "8g", 0.1596, 0.7767, 0.3227]], "relaxed_in": "r²SCAN", "starting_structure": "a calculated one from the Alexandria database"}, "ground_state": {"method": "r²SCAN", "program": "dft", "energy_above_hull_meV_per_atom": 16, "magnetic_order": "none"}, "notes_on_the_results": {"notes": ["Electrons, whose edge lies at the zone-boundary point k = (0.5, 0.5, 0.5): 390 mₑ in the ab plane and 2700 along c, with a harmonic mean of 540. Their density-of-states mass, with all bands and valleys, is 55 mₑ. At the edge's own wavevector, the next band lies 0.09 eV higher. Among the states within 0.1 eV of the edge, that vertical distance falls to about 0.05 eV.", "HSE06 puts the conduction bottom at Γ, so the electrons' masses may differ from these.", "HSE06 puts the valence top at Γ, so the holes' masses may differ from these."], "on_the_method": {"known_error": "We have no test on bands as narrow as its electrons' and holes', whose masses depend strongly on the functional, and whose real carriers often hop as small polarons."}}, "run_times": {"this_property": ["r²SCAN single point with band energies, 3 runs (12 atoms, 75 k-points): from 5 s (bands at 7 k-points) to 12 s (bands at 67 k-points) on 4 vCPUs (AMD EPYC), summing to 23 s.", "r²SCAN single point with band energies, 3 runs (12 atoms, 75 k-points): from 11 s (bands at 320 k-points) to 16 s (bands at 302 k-points) on 16 vCPUs, summing to 38 s.", "BoltzTraP2, band interpolation and Boltzmann transport (12 atoms, 15 bands, 336 irreducible k-points): 10 s on 4 vCPUs (Intel Xeon).", "Together these used 12 vCPU-minutes."]}}